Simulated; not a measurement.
{"fragment": "CH3C", "formula": "C2H3", "face": "Al₃Ta(110)", "about": "Part of a network of reactions for the thermal atomic layer deposition of Al3Ta on itself. The slab was cut from the crystal at rev-vdW-DF2's lattice (a = 3.846, c = 8.550 Å), and is 8.1 Å thick, with its lowest 57% of atoms held and Al outermost. In rev-vdW-DF2 it had the lowest surface energy of 23 endings of 9 low-index faces that aren't polar, each in its smallest cell, at chemical potentials midway between those of the film's equilibria with its two neighbouring solids. In rev-vdW-DF2's tests of this slab with Cl, CO and an adatom, a finer k-mesh than the energies' moved an energy of adsorption by up to 0.01 eV (0.7%), a wider cell (where the site was the same) by 0.01 eV (0.6%), and more held layers by 0.04 eV (2.3%), where the percentages are of those energies' mean size.", "method": "Plane-wave PAW DFT. rev-vdW-DF2 made the structures and vibrations, from starts that learned potentials proposed, and r²SCAN+rVV10, optB88-vdW and RPBE are single points on those structures. optB88-vdW is close kin to rev-vdW-DF2, so their agreement shows little, and RPBE has no dispersion, so it binds large fragments too weakly. A star marks what is adsorbed. Each fragment is alone in its cell on a clean face, where a film that grows is crowded and rough. Energies are electronic, with no zero-point energy unless they say so. The slab is Al66Ta18, with its lowest 48 atoms held, in a cell of 1.40 nm² by 25 Å, with a dipole correction. Its k-mesh is 2×2 shifted for structures and 3×3 for energies, which are extrapolated from a Gaussian smearing of 0.2 eV. Each energy had a search for lower electronic states. rev-vdW-DF2's also tested for a magnet, and the other methods have spin only where it found one. Free molecules and solids were relaxed in rev-vdW-DF2 too, in cells and meshes of their own, and each method has one cutoff for them and the slab. Atoms count as bonded within 1.22 times the sum of their covalent radii plus 0.1 Å, and hollows of different stacking aren't told apart. Wavenumbers are with the slab held still, so by the reduced mass the stretch of a bond to one of its atoms is too low, by up to about half where that atom is much the lighter.", "search": "The learned potential PET-MAD relaxed 40 starts, which were made by docking it at random sites. It then tried 16 changes to the lowest. Another learned potential relaxed 96 more starts. DFT relaxed 2 of the proposed structures.", "known_errors": ["Against 9 binding energies of H, O and small molecules on Ru, Rh and Ir, derived from measurements, the mean absolute error was 0.33 eV (29% of the mean size) in rev-vdW-DF2, 0.49 (43%) in r²SCAN+rVV10, 0.33 (29%) in optB88-vdW and 0.29 (25%) in RPBE. In rev-vdW-DF2, all of them were too strong. RPBE's error is mostly that of NH₃ and two alkanes, which it binds too weakly or not at all. In rev-vdW-DF2, 7 differences between them of over 0.2 eV (0.61 on average) were 25% off, and 100% had the right sign. So rev-vdW-DF2 missed our pass mark (0.2 eV and 25%, with differences under 50% off and 85% right in sign). Trends between faces are barely tested. No measured case had a halogen, a precursor or a large ligand, or was on Mo or a compound.", "A random 75 early fragments were searched again, about three times as hard and from another seed. In rev-vdW-DF2 that found a state over 0.1 eV lower (3% of a mean formation energy) in 6 of them, by at most 0.8 eV. The larger ones among them had had about 50 to 65 starts on PET-MAD, where later ones have 112."], "formation_energy_eV": {"reaction": "2 CH4(g) → CH3C* + 2.5 H2(g)", "rev-vdW-DF2": 2.04, "r²SCAN+rVV10": 2.35, "optB88-vdW": 1.98, "RPBE": 2.71, "range": "0.73 eV, 32% of their mean size (0.37 eV without RPBE)", "signs": "agree"}, "in_rev-vdW-DF2": {"bonded": "C to 2 Al and 1 Ta", "bonds_to_the_slab_Å": {"C1–Al(s)": [1.97, 1.97], "C1–Ta(s)": [2.23]}, "own_bonds_Å": {"C1–C2": 1.52, "C2–H3": 1.11, "C2–H4": 1.11, "C2–H5": 1.1}, "bader_charge_e": -1.77, "bader_charges_e": {"C1": -1.75, "C2": 0.04, "H3": -0.03, "H4": -0.03, "H5": -0.01}, "work_function_eV": {"clean": 4.01, "with_it": 4.04}, "d_band_centre_of_the_bonded_atoms_when_clean_eV": 0.47, "largest_move_of_a_slab_atom_Å": 0.19, "wavenumbers_cm-1": "139 169 244 320 374 474 979 991 1046 1339 1408 1417 2839 2878 2938", "poses_and_their_eV_above_it_on_the_structures_mesh": [["C to 2 Al and 1 Ta", 0.0], ["C to 3 Al and 1 Ta", 0.42]], "structure_Å": "C1 0.00 0.00 0.80; C2 0.00 0.61 2.19; H3 0.89 1.26 2.34; H4 -0.88 1.27 2.34; H5 0.00 -0.14 3.00; Ta(s) 0.00 1.08 -1.15; Al(s) 1.46 -1.13 0.11; Al(s) -1.46 -1.13 0.12"}, "run_times": ["a search for a fragment's poses with the learned potential PET-MAD (89 atoms): 137 s on 16 vCPUs (AMD EPYC).", "relaxations with a learned potential, and not DFT (89 atoms): 13 s on one shared H100.", "rev-vdW-DF2 relaxation of a slab, 3 runs (84 to 89 atoms): 35 to 181 s each on 16 vCPUs (AMD EPYC, Intel Xeon).", "rev-vdW-DF2 single point on a slab, with a search for lower electronic states, 3 runs (84 to 89 atoms): 18 to 252 s each on 16 vCPUs (AMD EPYC).", "r²SCAN+rVV10 single point on a slab, with a search for lower electronic states, 2 runs (84 to 89 atoms): 126 to 193 s each on 16 vCPUs (AMD EPYC).", "optB88-vdW single point on a slab, with a search for lower electronic states, 2 runs (84 to 89 atoms): 29 to 49 s each on 16 vCPUs (AMD EPYC).", "RPBE single point on a slab, with a search for lower electronic states, 2 runs (84 to 89 atoms): 28 to 37 s each on 16 vCPUs (AMD EPYC).", "rev-vdW-DF2 force constants of an adsorbate by finite differences in the DFT code (89 atoms): 506 s on 16 vCPUs (AMD EPYC)."]}